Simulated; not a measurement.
{"formula": "LiTlCe2Br8", "space_group": "P2/m", "property": "refractive index and optical absorption", "method": {"name": "r²SCAN+U by independent particles, moved to HSE06's gap, without excitons, local fields, phonons or spin–orbit coupling", "program": "dft", "known_error": "We have no test on magnets, and in our tests on 54 other crystals with direct gaps over 1.2 eV, it missed the refractive index measured below the gap by 3% on average."}, "notes": ["In a magnet one shift for all transitions is crude, and those within an ion's own shell, which colour many such crystals, are missing. With Tl, spin–orbit coupling could lower the edge by anything from almost nothing to about 1.2 eV, and no value from this spectrum is corrected for that. If p, d or f levels of Tl form a band edge, spin–orbit coupling mixes them, which can brighten a weak or forbidden transition, though not one that parity forbids, and can shrink the spread between polarisations. r²SCAN+U misplaces the f levels of Ce, so the transitions from or to them are unreliable.", "Spin–orbit coupling, which is left out, splits a partly filled f shell, and may change the gap and this spectrum markedly.", "The onsets share the error of HSE06's gap. We have no test on such magnets, and in our tests on 44 magnetic insulators of 3d metals HSE06 missed the measured gap by 0.7 eV on average.", "Coordinates of k are in the reciprocal axes of the conventional cell.", "The remaining notes are on the crystal's structure and ground state.", "In our tests on UO₂, CeO₂ and CeF₃, the gap in r²SCAN+U was about 1 to 3 eV too narrow (against the measured gaps in Chen and Kaltsoyannis, J. Phys. Chem. C 126, 11426, 2022; Lukens et al., Chemical Science, 2023; and Itoh et al., Journal of Luminescence, 2009).", "r²SCAN+U can choose the wrong magnetic order, or give one to a crystal that really has none."], "caution": "Some of these results are doubtful; see the notes after them.", "values": {"refractive_index_at_long_wavelengths": 1.79, "electronic_permittivity": 3.2, "refractive_index_at_589_nm": 1.82, "refractive_index_at_589_nm_by_polarisation": {"at 38° from a": 1.77, "along b": 1.85, "at 42° from c": 1.85}, "birefringence_at_long_wavelengths": 0.074, "birefringence_at_589_nm": 0.082, "abbe_number": 32, "onset_of_direct_absorption_at_1_per_μm_eV": 4.93, "onset_above_band_gap_eV": 1.11, "onset_of_direct_absorption_at_10_per_μm_eV": 5.84, "direct_absorption_at_589_nm_per_μm": 0, "efficiency_of_an_ideal_solar_cell_0.5_μm_thick_by_direct_absorption_percent": 0.0}, "structure": {"cell": {"a": 6.824, "b": 9.031, "c": 7.09, "beta": 94.78}, "sites": [["Li", "1a", 0, 0, 0], ["Tl", "1b", 0, 0.5, 0], ["Ce", "2l", 0.5, 0.2417, 0.5], ["Br", "2m", 0.2678, 0, 0.6547], ["Br", "2n", 0.2757, 0.5, 0.634], ["Br", "4o", 0.2406, 0.2141, 0.1618]], "relaxed_in": "r²SCAN+U (U = 1 eV on Ce)", "starting_structure": "a calculated one from the Alexandria database"}, "ground_state": {"method": "r²SCAN+U", "program": "dft", "energy_above_hull_meV_per_atom": 72, "magnetic_order": "antiferromagnetic", "kind_of_order_is_decided_in_this_method": false}, "notes_on_the_results": {"notes": ["Every transition is moved up by 1.78 eV, which makes the least direct gap 3.86 eV, as in HSE06. The band gap in HSE06 is 3.82 eV, and without phonons nothing is absorbed between the two.", "The transition across r²SCAN+U's least direct gap, at the zone-boundary point k = (0, 0.5, 0.5), is forbidden or nearly so: its Kane energy 2|p|²/m is under 0.01 eV. No transition at that point up to 3.0 eV higher has a mean Kane energy of 1 eV.", "Direct absorption that is under 1 per μm, but can still matter in a thick piece, begins at the least direct gap of 3.86 eV.", "Some polarisation reaches 1 per μm at 4.24 eV, but from 4.74 to 4.90 eV none does, and only at 5.03 eV do they all. The first polarisation lies at 40° from c and the last along b, 90° apart. In between, the strongest absorption falls back to 0.39 per μm, at 4.86 eV.", "Up to 11 eV, the mean ε₂, smoothed by 0.1 eV, has a peak of 5.2 at 7.2 eV.", "A weaker band lies below the main absorption, and the onset at 1 per μm may be either's.", "The remaining notes are on the crystal's structure and ground state.", "The magnetic order is undecided, since the lowest states are too close to rank with confidence.", "The gap depends on the order: in r²SCAN+U and on the same k-points, another state, with a net moment of 2.0 μB per formula unit, has a gap that is 0.06 eV narrower."]}, "run_times": {"this_property": ["HSE06 single point with band energies (12 atoms, 20 k-points, bands at 6 k-points, spin-polarised): 6.8 min on 16 vCPUs (Intel Xeon).", "r²SCAN+U single point with independent-particle optics, 2 runs (12 atoms, 96 k-points, spin-polarised): 1.8 min (1 k-point for the optics, 49 empty bands) and 12 min (98 empty bands, k·p interpolation between the k-points) on 16 vCPUs (Intel Xeon).", "Together these used 5.6 vCPU-hours."]}}